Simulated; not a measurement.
{"formula": "Zr2AgZn16", "space_group": "R3m", "property": "optical response and colour of a metal", "method": {"name": "r²SCAN", "program": "dft", "known_error": "In our tests on 21 metals, its reflectance near 633 nm missed the measured one by 4 percentage points in the median, but by 19 to 28 in copper, TiN and AuAl₂, and in an earlier test by 38 in VN."}, "notes": ["The spectrum is that of independent particles, without local fields or spin–orbit coupling. The free electrons' damping isn't calculated, but taken as 0.1 eV. The transitions between bands are smeared by 0.1 eV, and their lifetimes, which would smooth peaks and dips, are left out.", "A reflectance is a flat surface's at normal incidence, and the colour is that of its mirror reflection in daylight. They and ε are means over polarisations. The film is free-standing and has that mean ε, and the sunlight is AM1.5G. The sphere is far smaller than the wavelength, and a value for a range is a mean over photon energy. The dip is the lowest clear local minimum from 390 to 750 nm, and its place is only rough.", "The lowest plasmon is taken as the first energy at which ε₁ rises through zero with an ε₂ under 2, or under 5 if that zero is sharp. The strongest peak of energy loss can lie far higher. Over 8 eV ε₁ often grazes zero, so the plasmon can be many eV wide, and another zero could have counted. Its energy hasn't been tested against measurement."], "values": {"unscreened_plasma_energy_of_free_electrons_eV": 3.89, "polarisation_of_plasmon_and_onset": "none, as they are those of the mean ε", "lowest_plasmon_eV": 13.22, "interband_onset_eV": null, "reflectance_percent": {"450 nm": 53, "550 nm": 50, "633 nm": 54, "650 nm": 54}, "permittivity_at_633_nm": {"ε1": 3.6, "ε2": 23}, "dip_in_reflectance": {"wavelength_nm": 540, "reflectance_percent": 50}, "interband_ε2": {"0.5 eV": 62, "0.75 eV": 51, "1 eV": 34, "1.25 eV": 26, "1.5 eV": 25, "2 eV": 22, "3 eV": 28, "5 eV": 6.9}, "colour_CIELAB": {"L*": 77, "a*": 2, "b*": -2, "C*": 3}, "sunlight_absorbed_by_an_opaque_piece_percent": 42, "daylight_through_a_10_nm_film_percent": 20, "width_of_hyperbolic_range_eV": 0.0, "absorption_of_a_small_sphere_in_water_um2_per_um3": {"400 to 700 nm": 9.7, "700 to 1350 nm": 5.0}, "mean_interband_ε2_from_800_to_2500_nm": 38}, "structure": {"cell": {"a": 8.739, "c": 12.788}, "sites": [["Zr", "3a", 0, 0, 0], ["Zr", "3a", 0, 0, 0.3233], ["Ag", "3a", 0, 0, 0.5647], ["Zn", "3a", 0, 0, 0.7713], ["Zn", "9b", 0.161, 0.839, 0.1475], ["Zn", "9b", 0.1678, 0.8322, 0.4962], ["Zn", "9b", 0.1729, 0.8271, 0.8449], ["Zn", "18c", 0.0316, 0.3646, 0.3294]], "relaxed_in": "r²SCAN", "starting_structure": "a calculated one from the Alexandria database"}, "ground_state": {"method": "r²SCAN", "program": "dft", "energy_above_hull_meV_per_atom": 4, "magnetic_order": "none"}, "notes_on_the_results": {"notes": ["The free electrons' plasma energy is 3.89 eV (3.9 across c and 4.0 along c). The mean ε₁ first rises through zero at 1.29 eV, but with an ε₂ of 27 that is too damped to count as a plasmon. The lowest zero that is sharp, or has little loss, is the plasmon at 13.22 eV.", "Up to 8 eV, the mean ε₂ of the transitions between bands has a local peak of 28 at 3.0 eV. It is already over 1 at 0.3 eV, the lowest energy that is looked at, so no onset is given. A clear window, in which it stays under 1 just above the plasmon, is looked for only where the plasmon lies under 5 eV.", "The absorption of a small sphere of it in water has no strong, clear peak between 0.5 and 5 eV, but rises to 46 μm² per μm³ by 5 eV. The sphere's plasmon needs ε₁ near −3.5 and a small ε₂.", "From 1.27 eV to 1.33 eV, ε₁ is negative for one polarisation and positive for another. But to count as hyperbolic it has to be larger in size than ε₂ in both, and no such range is 0.05 eV wide. Within that stretch it comes nearest at 1.30 eV, where ε is 1.0 + 26i across c and −0.83 + 26i along c."]}, "run_times": {"this_property": ["r²SCAN single point with independent-particle optics (19 atoms, 200 k-points, 215 bands, k·p interpolation between the k-points): 3.4 min on 4 vCPUs (AMD EPYC)."]}}